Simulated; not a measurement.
{"material": "amorphous Hf₅₃Y₄₇ oxynitride with 10% N", "nominal_atomic_percent": {"Hf": 19.77, "N": 6.27, "O": 56.43, "Y": 17.53}, "how_its_cells_were_made": "The learned potential PET-MAD-S 1.6 cooled 6 melts of about 101 atoms (starting temperature 4400 to 4500 K) at 97 to 290 K/ps, with its pressure corrected to DFT's, to 45% of their starting temperature, and then to 300 K in a few ps. VASP, in r²SCAN+rVV10 without spin, then relaxed each glass's atoms and volume at 0 K. Springs kept the hot anions from pairing. So fast a quench leaves more disorder than a real glass has, and the composition may really crystallise or unmix.", "cell": "Number 5 of 6. One cell's values scatter about the glass's.", "atoms_in_the_cell": {"Hf": 20, "N": 7, "O": 55, "Y": 17}, "structure": {"method": "A learned potential's quench, last relaxed in r²SCAN+rVV10 by our DFT code.", "cubic_cell_side_angstrom": 10.955, "positions_angstrom": {"Hf": [[6.41, 10.21, 1.68], [8.81, 8.61, 9.14], [4.49, 2.0, 0.88], [9.16, 9.97, 6.32], [5.76, 7.64, 7.32], [9.43, 0.77, 3.78], [4.22, 2.91, 7.71], [1.46, 2.0, 2.29], [7.52, 4.33, 7.38], [7.38, 2.39, 5.29], [3.95, 10.73, 7.85], [7.56, 6.64, 5.11], [5.92, 8.09, 10.43], [0.5, 7.67, 0.5], [3.17, 8.62, 5.6], [3.93, 1.32, 4.39], [2.04, 1.8, 9.95], [10.72, 6.47, 6.59], [2.9, 9.87, 0.55], [8.26, 5.57, 9.96]], "N": [[3.95, 2.83, 10.08], [7.53, 8.51, 6.21], [4.73, 8.87, 0.93], [2.69, 0.93, 0.97], [7.56, 9.34, 10.8], [4.15, 10.65, 5.74], [7.94, 0.41, 5.31]], "O": [[8.94, 4.89, 1.99], [5.93, 3.29, 6.69], [6.07, 3.41, 1.17], [6.6, 6.14, 3.44], [8.5, 1.25, 10.56], [8.15, 0.14, 2.22], [3.49, 4.71, 8.04], [0.88, 6.68, 2.25], [10.29, 2.21, 4.88], [9.27, 3.84, 10.23], [4.33, 5.67, 1.43], [0.68, 2.89, 8.54], [2.52, 9.21, 7.49], [1.97, 8.51, 10.21], [9.54, 6.67, 4.69], [5.36, 1.16, 8.15], [6.76, 8.67, 2.98], [5.43, 9.35, 8.62], [9.15, 5.54, 7.96], [10.23, 9.99, 4.57], [2.85, 8.6, 3.65], [0.48, 4.69, 5.81], [1.3, 7.42, 5.57], [5.73, 0.6, 0.3], [5.13, 8.06, 5.18], [3.24, 2.94, 5.81], [10.19, 8.41, 7.48], [1.73, 6.02, 10.78], [10.76, 0.37, 7.14], [9.87, 8.43, 1.84], [8.09, 4.5, 5.35], [5.64, 2.45, 4.32], [3.66, 5.59, 3.96], [3.77, 7.06, 6.85], [0.95, 6.08, 8.1], [8.36, 2.53, 7.26], [6.87, 6.4, 0.32], [8.56, 10.43, 8.32], [6.43, 5.94, 6.62], [2.91, 10.76, 9.64], [1.95, 1.16, 4.09], [7.34, 7.27, 8.86], [1.31, 3.23, 0.39], [9.8, 6.67, 10.55], [4.86, 6.79, 9.28], [2.68, 1.44, 7.84], [10.43, 9.08, 10.16], [5.14, 0.16, 3.05], [6.75, 4.41, 9.24], [3.57, 2.9, 2.57], [8.27, 2.58, 3.43], [0.94, 3.78, 3.06], [10.57, 1.2, 2.09], [1.21, 9.39, 1.53], [0.3, 0.62, 10.06]], "Y": [[5.3, 4.31, 3.12], [2.22, 5.05, 1.84], [2.71, 5.23, 5.87], [6.23, 9.94, 4.81], [4.65, 7.45, 2.9], [9.74, 1.76, 8.8], [4.99, 4.85, 10.46], [8.26, 2.87, 1.2], [2.74, 6.98, 8.83], [0.35, 4.66, 9.76], [6.84, 0.3, 9.44], [1.02, 2.16, 6.23], [0.56, 8.39, 3.53], [9.78, 10.56, 0.71], [8.28, 6.98, 1.97], [0.82, 9.94, 8.63], [9.98, 4.29, 3.96]]}}, "density": {"method": "The volume that VASP's r²SCAN+rVV10 gave after the learned potential's quench.", "known_error": "It was 4% from the measured density (root mean square) in 45 oxide glasses and dense films.", "g_per_cm3": 7.65}, "thermal_conductivity": {"method": "Calculated by the harmonic theory of Allen and Feldman, in r²SCAN+rVV10 without spin, by our plane-wave PAW DFT code. That relaxed the cell's atoms again at its volume, to 0.003 eV/Å, and found its force constants by perturbation theory, at 500 eV and Γ. They were interpolated to 4×4×4 wavevectors, with the long-ranged forces of the Born charges. A mode's diffusivity sums its couplings to the others by the heat flux, and we gave that sum's delta function a Gaussian's standard deviation of 1 meV, which is four spacings of the lower half of the modes. The modes have Bose–Einstein statistics, and the structure is frozen at every temperature. Anharmonicity, the long free paths of sound waves, any electrons' heat and a film's interfaces are left out.", "known_error": "It usually reads low, and it failed its check on films. For about 55 bulk oxide glasses at room temperature, it gave a median 0.8 of the measured value, and 0.65 to 1.1 for eight in ten. About a quarter of those were measured as diffusivities, which we multiplied by our own heat capacities. For 19 oxide and nitride films the median was 0.8 too, but that range was 0.5 to 1.6, and it predicted the changes between one laboratory's films no better than assuming none. In–Zn and In–Ga–Zn oxides read 0.45 to 0.75, and no oxide of Hf or Zr could be checked. Other temperatures are nearly unchecked, and the cold values can be much lower still, as Si₃N₄'s was at 100 K.", "at_300_k_w_per_m_k": 0.84, "along_x_y_and_z_at_300_k_w_per_m_k": [0.828, 0.84, 0.853], "by_temperature_w_per_m_k": {"100 K": 0.437, "150 K": 0.596, "200 K": 0.708, "250 K": 0.786, "300 K": 0.84, "400 K": 0.906, "500 K": 0.941, "600 K": 0.962}}, "dielectric_response": {"method": "Perturbation theory in r²SCAN+rVV10 by our DFT code, on a shifted 2×2×2 mesh, with the ions' part from the harmonic modes at Γ. One soft mode can dominate that part in a cell.", "known_error": "These weren't themselves checked against measurements. In 356 oxide cells both constants were a median 2% above those of a method in VASP, whose static constant erred by about 25% against measured oxides. That one was 1.6 to 1.8 times too high for five of nine films with much La or Zr, and only 0.4 to 0.6 of the four highest measured constants, those of Nb₂O₅, SrTa₂O₆, LaLuO₃ and a bismuth borate.", "electronic_dielectric_constant": 4.5, "static_dielectric_constant": 22.3, "mean_born_charges_e": {"Hf": 4.81, "N": -3.08, "O": -2.55, "Y": 3.86}}, "notes_on_the_results": {"remarks": ["1 of the 6 melts showed Bragg peaks at first, and ended amorphous only when cooled again, faster."]}, "run_times": ["r²SCAN+rVV10 relaxation, perturbation theory with a field and Allen–Feldman sums in our DFT code (99 atoms): 651 s on 16 vCPUs (AMD EPYC)."]}